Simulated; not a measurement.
{"formula": "Mn5SnO8", "space_group": "C2", "property": "relaxed structure and formation energy", "method": {"name": "r²SCAN+U (U = 1.7 eV on Mn)", "program": "dft", "known_error": "On oxides and halides with a U in our tests, it missed measured formation enthalpies by 0.03 eV per atom and volumes by 1% on average. Its competing phases and elements may have used any of our builds. Put on one zero, their energies agreed within 0.13 meV per atom in nine of ten, but about one magnetic run in fifty ended in another state."}, "notes": ["A learned potential took the relaxation's first steps, and DFT finished it. No distortion of lower symmetry was looked for, except any that an order of spins or orbitals brings, so the crystal may be unstable against one.", "The values with spin–orbit coupling rest on a further run, with no atom moved and the spins started along c. All the others leave it out.", "The hull is built from a list of measured and predicted phases of these elements, in the same method. Most of those were relaxed by a learned potential and then loosely by DFT, which in a few left the potential's cell as it was.", "The energies of the metals with a U, and of O₂, F₂ and Cl₂, each have a shift that is fitted to measured formation enthalpies.", "A label such as Mn1 counts that element's sites, in the structure's order.", "The formation energy is relative to Mn's fitted energy, grey Sn and O₂'s fitted energy.", "The relaxed crystal is itself among the listed phases, one from the Materials Project.", "Its gap is called direct or indirect in the zone of the magnetic cell, which is twice as large as the crystal's primitive cell and folds its bands.", "In our tests on oxides, the gap in r²SCAN with a U missed measured ones by 0.5 eV on average, and was about as often too wide as too narrow.", "r²SCAN+U can choose the wrong magnetic order, or give one to a crystal that really has none."], "caution": "Some of these results are doubtful; see the notes after them.", "structure": {"cell": {"a": 8.49, "b": 8.601, "c": 6.148, "beta": 132.31}, "sites": [["Mn", "2a", 0, 0, 0], ["Mn", "4c", 0.006, 0.3819, 0.7483], ["Mn", "4c", 0.2412, 0.1397, 0.7362], ["Sn", "2b", 0, 0.7748, 0.5], ["O", "4c", 0.0233, 0.1358, 0.7513], ["O", "4c", 0.0235, 0.6337, 0.2652], ["O", "4c", 0.2402, 0.4064, 0.2339], ["O", "4c", 0.2398, 0.3595, 0.7238]], "relaxed_in": "r²SCAN+U (U = 1.7 eV on Mn)", "before_relaxation": {"source": "a calculated one from the Materials Project", "space_group": "C2", "cell": {"a": 8.649, "b": 8.723, "c": 6.239, "beta": 132.59}, "sites": [["Mn", "2a", 0, 0, 0], ["Mn", "4c", 0.0034, 0.3807, 0.7447], ["Mn", "4c", 0.2413, 0.1377, 0.7358], ["Sn", "2b", 0, 0.774, 0.5], ["O", "4c", 0.0229, 0.1348, 0.7497], ["O", "4c", 0.0228, 0.6328, 0.2651], ["O", "4c", 0.2384, 0.4048, 0.2349], ["O", "4c", 0.2402, 0.3588, 0.7299]]}}, "values": {"formation_energy_eV_per_atom": -1.945, "energy_above_hull_meV_per_atom": 81, "band_gap_eV": 0.44, "gap_is_direct": false, "least_direct_gap_eV": 0.54, "density_g_per_cm3": 5.22, "volume_Å3_per_atom": 11.86, "magnetic_order": "antiferromagnetic", "kind_of_order_is_decided_in_this_method": true, "net_moment_μB_per_formula_unit": 0.0, "formation_energy_with_spin_orbit_eV_per_atom": -1.943, "band_gap_with_spin_orbit_eV": 0.44, "dimensions_of_bonding": 3, "is_polar": true, "nearest_neighbours_Å": {"Mn–O": 1.89, "Sn–O": 1.99}, "neighbours": {"Mn1": "4 O at 2.04 Å [MnO₄ tetrahedron]", "Mn2": "6 O at 2.10 to 2.22 Å [MnO₆ octahedron, angles 79 to 100°]", "Mn3": "6 O at 1.89 to 2.41 Å [MnO₆ octahedron, uneven bonds, angles 85 to 96°]", "Sn": "4 O (2 at 1.99 and 2 at 2.00 Å) [SnO₄ tetrahedron]", "O1": "4 Mn at 1.91 to 2.23 Å", "O2 and O3": "1 Sn at 1.99 to 2.00 Å and 3 Mn at 2.00 to 2.41 Å", "O4": "4 Mn at 1.89 to 2.16 Å"}, "shortest_distances_of_other_pairs_Å": {"Mn–Mn": 2.92, "Mn–Sn": 3.49}, "lowest_mixture_of_other_formulas": [{"formula": "Mn3O4", "space_group": "I4_1/amd", "share_of_atoms": 0.5, "formation_energy_eV_per_atom": -2.061}, {"formula": "Mn2SnO4", "space_group": "Imma", "share_of_atoms": 0.5, "formation_energy_eV_per_atom": -1.989, "structure_is_from": "the Materials Project"}], "energy_above_that_mixture_meV_per_atom": 81}, "notes_on_the_results": {"notes": ["Through its 4 O, Mn1 shares corners with 12 Mn (Mn–O–Mn 116 to 129°). Through their 6 O, Mn2 and Mn3 each share edges with 6 Mn, and corners with 3 Mn (Mn–O–Mn 116 to 129°) and 3 Sn. Through its 4 O, Sn shares corners with 12 Mn.", "Another structure of this formula, one built by analogy in space group R-3m, lies 45 meV per atom below the crystal. That structure has a formation energy of −1.990 eV per atom and 11.9 Å³ per atom, and is listed with 14 atoms in its primitive cell. On its own mesh of k-points, that structure's gap is zero in r²SCAN+U (a full calculation may find another magnetic order, and a gap that differs by about 1 eV).", "Occupations of the d shells' natural orbitals, out of 1 for each spin, with U = 1.7 eV on Mn: Mn1, majority 1.00, 0.99, 0.98 × 2, 0.96 and minority 0.08 × 3, 0.04 × 2; Mn2, majority 1.00 × 2, 0.99, 0.98, 0.97 and minority 0.11, 0.10, 0.03 × 3; Mn3, majority 1.00 × 2, 0.99, 0.98, 0.49 and minority 0.24, 0.14, 0.09, 0.07, 0.06.", "The electrons with a U may settle in several states, and this is the lowest that a search found in this cell."]}, "run_times": {"relaxation_and_ground_state": ["The learned potential PET-OMat, first guess at the structure, which DFT may not use (14 atoms): 10 s on 4 vCPUs (Intel Xeon).", "r²SCAN+U single point, 4 runs (spin-polarised): from 19 s (28 atoms, 18 k-points, light settings) to 29 s (14 atoms, 60 k-points) on 4 vCPUs (AMD EPYC), summing to 97 s.", "r²SCAN+U single point, 30 runs (spin-polarised): from 11 s (14 atoms, 168 k-points, light settings) to 61 s (14 atoms, 8×8×8 k-mesh) on 16 vCPUs (AMD EPYC), summing to 12 min.", "r²SCAN+U search for the lowest filling of the orbitals, 2 runs (spin-polarised, light settings): 32 s (28 atoms, 8 k-points) and 44 s (14 atoms, 16 k-points) on 4 vCPUs (AMD EPYC).", "r²SCAN+U relaxation, 6 runs (spin-polarised): from 32 s (14 atoms, 5×5×5 k-mesh, 9 steps) to 65 s (14 atoms, 6×6×6 k-mesh, 7 steps) on 16 vCPUs (AMD EPYC), summing to 5.0 min.", "r²SCAN+U single point with band energies, 3 runs (28 atoms, spin-polarised): from 16 s (32 k-points, bands at 10 k-points) to 2.0 min (256 k-points, bands at 149 k-points) on 16 vCPUs (AMD EPYC), summing to 3.3 min.", "r²SCAN+U+SOC single point with band energies (28 atoms, 32 k-points, bands at 10 k-points): 44 s on 16 vCPUs (AMD EPYC).", "Together these used 5.9 vCPU-hours."]}}